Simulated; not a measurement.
{"formula": "Na2MgGeO4", "space_group": "Pc", "property": "electronic permittivity and Born charges", "method": {"name": "HSE06 perturbation theory, with the ions held, on the structure from r²SCAN", "program": "dft", "known_error": "In our tests of HSE06 on 19 crystals without moments, the electronic permittivity was typically 2% from the measured one, and at worst 35% too low."}, "notes": ["The indices and the reflectance, at normal incidence, hold well below the gap and above the vibrations, and the polarisability is by Clausius and Mossotti's relation. A single permittivity is a mean over directions, and the single index and the reflectance follow from the mean electronic permittivity. The principal indices are listed lowest first, and the birefringence is their spread.", "Tensors have x along a and y in the plane of a and b, and a Born tensor is that of the atom at its site's listed position, with a row for each direction of the field. An element's sites are numbered in the structure's order.", "The structure's stability wasn't tested in HSE06.", "The remaining notes are on the crystal's structure and ground state.", "The gap in r²SCAN is typically 20 to 30% too narrow, by our tests."], "structure": {"cell": {"a": 5.33, "b": 5.625, "c": 8.89, "beta": 126.78}, "sites": [["Na", "2a", 0, 0.1731, 0], ["Na", "2a", 0.2534, 0.3204, 0.7554], ["Mg", "2a", 0.7367, 0.3165, 0.2499], ["Ge", "2a", 0.4853, 0.1833, 0.5027], ["O", "2a", 0.1305, 0.2072, 0.4749], ["O", "2a", 0.4243, 0.2938, 0.2982], ["O", "2a", 0.5942, 0.1187, 0.031], ["O", "2a", 0.7715, 0.3477, 0.704]], "relaxed_in": "r²SCAN", "starting_structure": "a calculated one from the Materials Cloud three-dimensional crystals database, as copied in the data set Massive Atomic Diversity"}, "values": {"electronic_permittivity": 2.5, "refractive_index": 1.58, "principal_refractive_indices": [1.575, 1.584, 1.585], "birefringence": 0.009, "reflectance_below_the_gap": 0.051, "electronic_polarisability_Å3_per_formula_unit": 8.5, "electronic_permittivity_tensor": [[2.51, 0, 0], [0, 2.51, 0], [0, 0, 2.48]], "born_charges_e": [{"site": "Na1", "mean": 1.06, "tensor": [[1.08, -0.05, 0], [0, 1.0, 0], [0.01, 0, 1.11]]}, {"site": "Na2", "mean": 1.03, "tensor": [[1.05, -0.02, -0.05], [0.01, 1.05, -0.03], [0.02, 0.04, 1.0]]}, {"site": "Mg", "mean": 1.89, "tensor": [[1.89, -0.08, 0.18], [0.03, 1.97, 0.13], [-0.16, -0.17, 1.79]]}, {"site": "Ge", "mean": 2.84, "tensor": [[2.87, 0.02, -0.07], [-0.03, 2.8, 0.07], [0.06, -0.08, 2.85]]}, {"site": "O1", "mean": -1.69, "tensor": [[-2.24, 0.11, -0.27], [0.08, -1.33, 0.03], [-0.23, 0.09, -1.5]]}, {"site": "O2", "mean": -1.71, "tensor": [[-1.82, -0.13, 0.39], [-0.13, -1.43, 0.16], [0.4, 0.26, -1.88]]}, {"site": "O3", "mean": -1.7, "tensor": [[-1.41, -0.14, 0], [-0.14, -2.18, -0.27], [0.02, -0.25, -1.5]]}, {"site": "O4", "mean": -1.72, "tensor": [[-1.42, -0.08, -0.17], [-0.04, -1.88, -0.39], [-0.13, -0.46, -1.86]]}]}, "ground_state": {"method": "r²SCAN", "program": "dft", "energy_above_hull_meV_per_atom": 0, "magnetic_order": "none"}, "run_times": {"this_property": ["HSE06 single point (16 atoms, 12 k-points): 16 s on 16 vCPUs (Intel Xeon).", "HSE06 DFPT permittivity and Born charges with their ground state (16 atoms, 12 k-points, further k-points of its own for the field's response): 31 s on 16 vCPUs (AMD EPYC).", "Together these used 13 vCPU-minutes."]}}